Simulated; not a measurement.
{"formula": "RbK2PaI8", "space_group": "P2/m", "property": "Bader charges", "method": {"name": "r²SCAN+rVV10, with Bader's analysis of the density", "program": "our DFT code", "known_error": "In our tests on over 100 crystals, our DFT code's and VASP's mean charges of an element differed by 0.01 e in the median, and by about 0.3 e at most, in perchlorates, where our DFT code's match a calculation with all the electrons."}, "notes": ["Sites are numbered by element in the order of the structure's list, and are given only where an element's atoms differ by 0.05 e or more.", "A Bader charge is not an oxidation state: in a salt it's usually smaller, and in an alloy it also counts how the atoms share the space.", "Our own script averages the atoms' charges, and gives any maximum of the density on a bond between two like atoms of a non-metal or metalloid to those atoms.", "The values leave out spin–orbit coupling.", "The remaining notes are on the crystal's structure and ground state.", "Few compounds of Pa have been made, so a missing competing phase is likelier than usual.", "The ground state's two gaps alone don't show whether spin–orbit coupling has inverted the bands.", "Where empty 5f levels set the gap, that in r²SCAN+rVV10 can be far narrower than a hybrid functional's, and we haven't tested it against measurement.", "With spin–orbit coupling a gap in r²SCAN+rVV10 is usually too narrow, unless the bands are inverted, so it needn't be nearer the real one than the gap without."], "values": {"mean_charges_e": {"Rb": 0.84, "K": 0.82, "Pa": 2.15, "I": -0.58}, "charges_of_unlike_sites_e": {"I1": -0.79, "I2": -0.51, "I3": -0.5}, "mean_basin_volumes_Å3": {"Rb": 31.6, "K": 23.2, "Pa": 20.9, "I": 56.2}}, "structure": {"cell": {"a": 7.004, "b": 10.48, "c": 8.095, "beta": 109.69}, "sites": [["Rb", "1a", 0, 0, 0], ["K", "2k", 0, 0.2256, 0.5], ["Pa", "1b", 0, 0.5, 0], ["I", "2m", 0.3183, 0, 0.7266], ["I", "2n", 0.2291, 0.5, 0.7545], ["I", "4o", 0.2713, 0.3003, 0.2113]], "relaxed_in": "r²SCAN+rVV10", "starting_structure": "a calculated one from the Alexandria database"}, "ground_state": {"method": "r²SCAN+rVV10", "program": "our DFT code", "energy_above_hull_meV_per_atom": 66, "magnetic_order": "none"}, "notes_on_the_results": {"notes": ["The remaining notes are on the crystal's structure and ground state.", "The crystal's relaxation began in space group P-1 with 12 atoms in the primitive cell, and ended within 0.03 Å of the higher symmetry of space group P2/m."]}, "run_times": {"this_property": ["Our DFT code, r²SCAN+rVV10 single point with Bader charges (12 atoms, 80 k-points): 75 s on 16 vCPUs (Intel Xeon)."]}}